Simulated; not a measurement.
{"formula": "Gd2WO6", "space_group": "P2_12_12_1", "property": "dielectric response", "method": {"name": "r²SCAN finite displacements for the vibrations and the Born charges, by forces and Berry phases, and HSE06 perturbation theory for the electronic permittivity, at 0 K, in its magnetic order", "program": "dft", "known_error": "In our tests of this method on magnetic insulators in which HSE06 gave a value, most of them with a U, the electronic permittivity was typically 5% from the measured one (12 crystals, whose mean errors reached 10%), and the static one typically 7% (15, many measured at room temperature, whose mean errors reached 21%)."}, "notes": ["The indices and the reflectance, at normal incidence, hold well below the gap and above the vibrations, and the polarisability is by Clausius and Mossotti's relation. A single permittivity is a mean over directions, and the single index and the reflectance follow from the mean electronic permittivity. The principal indices are listed lowest first, and the birefringence is their spread.", "Tensors have x along a and y in the plane of a and b, and a Born tensor is that of the atom at its site's listed position, with a row for each direction of the field. An element's sites are numbered in the structure's order.", "The listed frequencies are harmonic, at Γ and transverse, with each degenerate set given once. Stability away from Γ wasn't calculated.", "The static permittivity is for a cell that keeps its shape, so it leaves out any part from a piezoelectric strain.", "The values leave out spin–orbit coupling.", "The remaining notes are on the crystal's structure and ground state.", "A real form can lie above another if it is made at high pressure or temperature. DFT can also misrank two forms, as r²SCAN puts rutile above anatase, and hcp Co above bcc.", "In a wide-gap oxide of Ti, V, Nb, Ta, Mo or W, the gap in r²SCAN is typically 0 to 15% below the measured edge of absorption, by our tests.", "r²SCAN can choose the wrong magnetic order, or give one to a crystal that really has none."], "caution": "Some of these results are doubtful; see the notes after them.", "structure": {"cell": {"a": 5.285, "b": 9.15, "c": 10.016}, "sites": [["Gd", "4a", 0.0218, 0.1037, 0.4648], ["Gd", "4a", 0.0342, 0.2194, 0.8712], ["W", "4a", 0.0405, 0.4954, 0.3482], ["O", "4a", 0.077, 0.8464, 0.0288], ["O", "4a", 0.173, 0.9518, 0.2924], ["O", "4a", 0.1872, 0.6364, 0.8201], ["O", "4a", 0.1897, 0.6383, 0.2379], ["O", "4a", 0.226, 0.112, 0.0668], ["O", "4a", 0.2495, 0.5898, 0.492]], "relaxed_in": "r²SCAN", "starting_structure": "a calculated one from the Materials Project"}, "values": {"static_permittivity": 19.0, "electronic_permittivity": 4.17, "ionic_permittivity": 14.8, "refractive_index": 2.04, "principal_refractive_indices": [2.03, 2.034, 2.059], "birefringence": 0.029, "reflectance_below_the_gap": 0.117, "electronic_polarisability_Å3_per_formula_unit": 14.8, "static_permittivity_tensor": [[20.8, 0, 0], [0, 18.6, 0], [0, 0, 17.5]], "electronic_permittivity_tensor": [[4.24, 0, 0], [0, 4.12, 0], [0, 0, 4.14]], "born_charges_e": [{"site": "Gd1", "mean": 3.99, "tensor": [[3.9, 0.17, 0.05], [0.09, 3.93, -0.03], [0.34, -0.13, 4.15]]}, {"site": "Gd2", "mean": 4.37, "tensor": [[4.6, -0.03, -0.18], [0.22, 4.5, 0.13], [-0.32, 0.28, 4.01]]}, {"site": "W", "mean": 6.98, "tensor": [[7.26, -0.1, -0.32], [0.02, 6.68, -0.34], [-0.07, -0.11, 7.0]]}, {"site": "O1", "mean": -2.67, "tensor": [[-2.49, 0.26, 1.0], [0.24, -3.43, -1.04], [0.86, -0.85, -2.11]]}, {"site": "O2", "mean": -2.49, "tensor": [[-2.42, 0.8, -1.2], [0.89, -1.69, 0.37], [-1.32, 0.3, -3.36]]}, {"site": "O3", "mean": -2.52, "tensor": [[-3.11, 1.26, -0.44], [1.24, -2.29, 0.42], [-0.31, 0.5, -2.17]]}, {"site": "O4", "mean": -2.42, "tensor": [[-1.89, -0.91, -0.04], [-1.05, -2.56, 0.71], [-0.03, 0.65, -2.82]]}, {"site": "O5", "mean": -2.63, "tensor": [[-3.17, -1.02, 0.55], [-1.06, -2.6, 0.46], [0.45, 0.52, -2.12]]}, {"site": "O6", "mean": -2.6, "tensor": [[-2.69, -0.2, -0.5], [0.02, -2.53, -0.53], [-0.42, -0.47, -2.58]]}], "infrared_active_frequencies_cm-1": [65, 75, 77, 89, 93, 95, 97, 102, 113, 115, 122, 133, 136, 145, 152, 153, 155, 163, 165, 167, 167, 169, 178, 183, 183, 186, 200, 217, 237, 243, 250, 252, 254, 278, 280, 280, 293, 295, 296, 315, 318, 320, 338, 346, 348, 370, 371, 392, 419, 423, 427, 437, 463, 465, 492, 497, 500, 519, 528, 529, 550, 554, 555, 579, 585, 590, 613, 615, 618, 628, 636, 672, 694, 708, 739, 820, 828, 834], "permittivity_that_each_adds": [0.03, 0.04, 0.01, 0.5, 0.04, 0.07, 0.39, 0.11, 0.05, 0.37, 0.02, 0.3, 0.36, 0.03, 0.86, 0.11, 0.09, 0.02, 0.04, 0.01, 1.04, 0.0, 0.9, 0.58, 0.17, 0.02, 0.08, 0.09, 0.0, 0.19, 0.17, 0.0, 0.07, 0.13, 0.7, 0.04, 0.0, 0.68, 0.22, 0.01, 0.54, 0.05, 0.63, 1.36, 0.86, 0.14, 0.2, 0.02, 0.05, 0.78, 0.26, 0.12, 0.01, 0.25, 0.03, 0.02, 0.01, 0.01, 0.0, 0.0, 0.18, 0.08, 0.07, 0.03, 0.05, 0.0, 0.04, 0.02, 0.21, 0.03, 0.08, 0.0, 0.07, 0.0, 0.01, 0.02, 0.0, 0.01], "other_optical_frequencies_cm-1": [62, 73, 86, 98, 104, 132, 136, 162, 175, 194, 226, 237, 278, 289, 327, 351, 368, 376, 451, 484, 512, 538, 580, 592, 622, 673, 824], "highest_polar_longitudinal_frequency_cm-1": 839}, "ground_state": {"method": "r²SCAN", "program": "dft", "energy_above_hull_meV_per_atom": 8, "magnetic_order": "antiferromagnetic", "kind_of_order_is_decided_in_this_method": false}, "notes_on_the_results": {"notes": ["Perturbation theory here doesn't take r²SCAN with spin, so the electronic permittivity is HSE06's, on the same structure. The field's k-mesh was a little too coarse. So HSE06's response is corrected by half of the change that PBEsol+U shows from that mesh to a converged one, since HSE06's electronic permittivity changed by about that share in our tests. Uncorrected, the mean electronic permittivity is 4.13.", "Of the 14.8 that the ions add to the mean permittivity, 1.36 comes from the vibration at 346 cm⁻¹ (kinetic energy 79% O and 19% W). The lowest vibration that adds 0.1 or more is at 89 cm⁻¹ (74% Gd, 14% O and 13% W), and adds 0.50. The polar vibrations' mean frequency, weighted by what each adds and taken over inverse squares, is 189 cm⁻¹.", "The lowest optical vibration's kinetic energy is 49% Gd, 37% W and 13% O, and the highest one's 98% O.", "For comparison, the crystal was relaxed again and calculated wholly in PBEsol, with a U of 6.2 eV on W. Its volume there is 1.4% smaller. That gives a mean electronic permittivity of 4.87 and a static one of 19.8, with the lowest vibration at 62 cm⁻¹. That relaxation, and any run in PBEsol with phonons or Berry phases, count in this record's times, but not in its values.", "The remaining notes are on the crystal's structure and ground state.", "The crystal lies 8 meV per atom above another structure of this formula, one built by analogy with a form of Sm₂WO₆, in space group P2/c.", "The magnetic order is undecided, since the lowest states are too close to rank with confidence."]}, "run_times": {"this_property": ["r²SCAN finite-difference Γ-point phonons with their ground state (36 atoms, 24 k-points, spin-polarised): 96 min on 16 vCPUs (Intel Xeon).", "r²SCAN single point with Berry-phase polarisation, 55 runs (36 atoms, 45 k-points, spin-polarised): 3.0 to 11 min each on 16 vCPUs, summing to 5.6 h.", "HSE06 single point (36 atoms, 8 k-points, spin-polarised): 3.8 min on 16 vCPUs (AMD EPYC).", "HSE06 DFPT permittivity and Born charges with their ground state (36 atoms, 8 k-points, spin-polarised): 24 min on 32 vCPUs (AMD EPYC).", "PBEsol+U single point (36 atoms, 24 k-points, spin-polarised): 3.3 min on 4 vCPUs (AMD EPYC).", "PBEsol+U single point, 2 runs (36 atoms, 90 k-points, spin-polarised): 3.2 to 3.8 min each on 16 vCPUs (Intel Xeon).", "PBEsol+U single point with band energies, 6 runs (36 atoms, 90 k-points, spin-polarised): from 3.2 min (bands at 10 k-points) to 9.4 min (bands at 76 k-points) on 16 vCPUs, summing to 31 min.", "PBEsol+U DFPT permittivity and Born charges with their ground state, 2 runs (36 atoms, spin-polarised): 5.5 min (8 k-points) and 21 min (24 k-points, 96-point k-mesh for the field's response in a reduced basis) on 16 vCPUs (Intel Xeon).", "PBEsol+U relaxation (36 atoms, 24 k-points, spin-polarised, 8 steps): 4.7 min on 16 vCPUs (Intel Xeon).", "PBEsol+U DFPT Γ-point phonons, permittivity and Born charges with their ground state (36 atoms, 24 k-points, 96-point k-mesh for the field's response in a reduced basis, spin-polarised): 4.0 h on 16 vCPUs (AMD EPYC).", "Together these used 211 vCPU-hours."]}}